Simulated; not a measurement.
{"formula": "AgGeSbO5", "space_group": "C2/c", "property": "point defect", "of": {"defect": "Sb vacancy"}, "method": {"name": "r²SCAN supercell at one k-point, searched from several starting structures in PBEsol, corrected for its size, and set against HSE06's band edges", "program": "VASP 6.6.1, with our DFT code for the band edges and the permittivity, and pydefect 0.10.1 for the correction"}, "notes": ["Charges from +1 to −5 were calculated, in a supercell of 80 atoms whose images lie 10.3 Å apart. There, at one mean-value k-point, away from Γ, VASP relaxed 55 defect structures with PBEsol, and then, with r²SCAN, the best at each charge that the defect held. A relaxation stops, often at its first step in the second functional, once it is predicted to gain under 4 meV more in the first or 8 meV in the second, and that gain is counted. One that runs out of steps may have up to 50 meV left. The size correction (after Kumagai and Oba) uses a static permittivity of 9.2 to 12.0 by axis.", "The band edges are HSE06's, by our DFT code, 2.1 eV apart. Aligned by the mean electrostatic potential, HSE06's valence-band top lies 0.96 eV below r²SCAN's, and its conduction-band bottom 0.36 eV above r²SCAN's, whose gap is 0.79 eV with the supercell's settings. These values leave out spin–orbit coupling, which narrows the ground state's gap by 0.05 eV. Unless it is said below, a deep level stays put while those edges move, so its depth changes by that edge's shift.", "The remaining notes are on the crystal's structure and ground state.", "r²SCAN puts Cu's and Ag's filled d levels too high, so such a compound's gap is typically 0.8 to 1.5 eV too narrow, and can close."], "caution": "Some of these results are doubtful; see the notes after them.", "values": {"stable_charges": null, "transition_levels": null, "formation_energy_with_fermi_level_at_valence_band_top_eV": null, "formation_energy_with_fermi_level_in_mid_gap_eV": null}, "structure": {"cell": {"a": 6.84, "b": 8.999, "c": 7.301, "beta": 115.1}, "sites": [["Ag", "4e", 0, 0.3361, 0.25], ["Ge", "4e", 0, 0.6876, 0.25], ["Sb", "4a", 0, 0, 0], ["O", "4e", 0, 0.0754, 0.25], ["O", "8f", 0.1061, 0.2003, 0.6164], ["O", "8f", 0.1964, 0.4319, 0.9195]], "relaxed_in": "r²SCAN", "starting_structure": "a calculated one from the Alexandria database"}, "ground_state": {"method": "r²SCAN", "program": "our DFT code", "energy_above_hull_meV_per_atom": 17, "magnetic_order": "none"}, "notes_on_the_results": {"notes": ["The defect's levels aren't settled, since at a charge of −2 a run didn't finish or didn't settle.", "The study goes on without counting those runs of the defect, so none of the numbers below is settled. As the Fermi level rises through the gap, the defect's charge goes from 0 to −1, then −2, then −3. (0/−1) isn't settled: at a charge of 0, its hole might trap itself in so polar a crystal, and no distortion that would trap it was calculated. (−1/−2) lies 1.42 eV above the valence-band top and 0.68 eV below the conduction-band bottom. (−2/−3) lies 2.05 eV above the valence-band top and 0.05 eV below the conduction-band bottom. It isn't known whether the defect can turn positive.", "At a charge of −3, one Ag atom nearby moves 3.4 Å, into the empty site, and then has 4 O at 2.00 to 2.04 Å. At a charge of −2, with one unpaired electron and 69% of the atoms' spin on two Ag and two O, one Ag atom nearby moves 3.4 Å, into the empty site, and then has 6 O at 2.01 to 2.30 Å. At a charge of −1, one Ag atom nearby moves 3.4 Å, into the empty site, and then has 6 O at 2.03 to 2.19 Å.", "Formation energy, not settled: 5.62 eV with the Fermi level in mid-gap (6.44 eV or less at the valence-band top and 3.83 eV at the conduction-band bottom), under the conditions of growth that favour the defect most, with a chemical potential, counted from the element at 0 K, of −2.45 eV for Sb, in equilibrium with elemental Ag, O₂ gas at 1000 K and 1 bar and solid AgSbO₃ from the Materials Project. Under the conditions that favour it least, it costs 0.47 eV more. These energies put the crystal 17 meV per atom above its competing phases of other formulas, which is within the functional's error, so it is taken as level with them, which narrows the chemical potentials' range or fixes them.", "At a charge of −2 the defect can capture a hole from the valence-band top, which frees 1.42 eV. Its luminescence isn't settled, since its levels aren't, so these numbers are only for information. The atoms then move, by 2.6 amu^½ Å in mass-weighted distance, and give 0.37 eV to phonons, so the emission peaks at 1.06 eV. Of that relaxation, 0.24 eV is the correction for the cell's size, mostly for the ions' polarisation beyond it. The motion and its forces are only those within the cell. By the forces that set off that motion, the phonons' mean energy is 51 meV, and so the Huang–Rhys factor is 7.1. That makes the band 0.32 eV wide at half its height in the cold, and 0.37 eV at 300 K. The two states' parabolas cross 0.77 eV up, which is the classical barrier to capture without light. Any error in HSE06's gap passes into these energies.", "At a charge of −2 at least one starting structure didn't settle, or rearranged the whole cell, and is left out. At a charge of −3 or above, the vacancy's holes can bond the anions around it in many ways. So further starting structures brought those anions together, or moved one towards the empty site. The most promising new structures, if any, were also relaxed in r²SCAN, and count where it finds them clearly lower. A still lower one isn't ruled out. That near the conduction-band bottom, and at so high a charge, (−2/−3) may not lie in the gap at all, given the error of the correction for the cell's size. Not every starting structure settled in the search for a distortion that traps a hole at a charge of −3, so a lower state at a charge of −2 may have been missed.", "These further numbers aren't settled. By r²SCAN's own states, at +1, 0, −1, −2, −3, −4 and −5, (0/−1) lies 3.20 eV inside the valence band. A level so far inside a band says little of the defect, since one of its two states is then far from the lowest at its charge. A carrier in a wide orbital is counted from its band edge there, and moves with it from r²SCAN to HSE06. The energy of so spread a hole depends on the cell. At its one k-point, the perfect crystal's highest filled level lies 0.05 eV below the valence-band top. At a charge of −2 the search for a trapped hole found one that is bound by 1.74 eV, but its level reached the gap's other edge, where this method can't follow it.", "At a charge of −3, −2 and −1 it has in effect become Ag on Sb's site beside a vacancy of Ag. No barrier to that change was calculated, so a plain vacancy may persist, with other levels. Only the nearest neighbours are listed, so longer bonds may be left out."], "on_the_method": {"known_error": "This sort of defect wasn't checked systematically, but donors' levels deeper than 0.1 eV were 0.4 eV from measured ones on average, and anion vacancies' 0.6 eV; formation energies were 0.5 eV off for Schottky and Frenkel pairs, nearly all in halides, and a like calculation of neutral oxygen vacancies was 0.8 eV off."}}, "run_times": {"this_property": ["Our DFT code, r²SCAN single point (16 atoms, 48 k-points): 9 s on 4 vCPUs (Intel Xeon).", "Our DFT code, HSE06 single point with band energies (16 atoms, 84 k-points, bands at 2 k-points): 87 s on 16 vCPUs (AMD EPYC).", "Our DFT code, r²SCAN single point with band energies (16 atoms, 100 k-points, bands at 4 k-points): 13 s on 4 vCPUs (Intel Xeon).", "Our DFT code, r²SCAN DFPT Γ-point phonons, permittivity and Born charges with their ground state (16 atoms, 120 k-points, further k-points of its own for the field's response): 1.9 min on 16 vCPUs (AMD EPYC).", "pydefect, finite-size charge corrections, 79 runs: 2 to 7 s each on 4 vCPUs, summing to 3.4 min.", "Its runs, timed or not, include those on the perfect crystal, and any on an element, but not those behind its hull of competing phases."]}}